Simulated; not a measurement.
{"formula": "La2Ru2Zn15", "space_group": "R-3m", "property": "Mössbauer parameters", "of": {"nucleus": "99Ru"}, "method": {"name": "r²SCAN", "program": "dft", "known_error": "In our tests its isomer shifts missed 11 measured ones by 0.06 mm/s on average, of a range of 1.9."}, "notes": ["The parameters are for atoms at rest. Velocities are for the γ ray of 89.4 keV. The coupling is eQVzz, for the excited level's tabulated quadrupole moment Q of +231 mb (Stone, IAEA, INDC(NDS)-0833, 2021).", "The isomer shift is against Ru metal, from the density at the nucleus by a straight line that is fitted to the measured shifts of 11 sites. Four of those are complex ions, which we calculated in salts of our own choice. We haven't compared this nucleus's calculated couplings with measured ones."], "structure": {"cell": {"a": 9.026, "c": 12.97}, "sites": [["La", "6c", 0, 0, 0.3372], ["Ru", "6c", 0, 0, 0.0995], ["Zn", "9d", 0.5, 0, 0.5], ["Zn", "18f", 0.2812, 0, 0], ["Zn", "18h", 0.1641, 0.8359, 0.1802]], "relaxed_in": "r²SCAN", "starting_structure": "a calculated one from the Alexandria database"}, "values": {"sites": {"Ru": {"isomer_shift_mm_per_s": -0.51, "quadrupole_coupling_mm_per_s": 0.34, "Vzz_1e21_V_per_m2": 4.38, "asymmetry": 0, "Vzz_axis": "along c (towards a neighbouring Ru)"}}}, "ground_state": {"method": "r²SCAN", "program": "dft", "energy_above_hull_meV_per_atom": 20, "magnetic_order": "none"}, "notes_on_the_results": {"notes": ["By Löwdin's projections, Ru's d orbitals hold 7.83 electrons, and dxy + dx²−y² − (dxz + dyz)/2 − dz² is +0.20, with z along the axis of Vzz. These counts move charge from anions to cations, so they compare only between sites with like neighbours, and to about 0.03 electron. A positive imbalance makes Vzz more positive, but uneven p orbitals, which aren't counted, often outweigh it."]}, "run_times": {"this_property": ["r²SCAN single point with electric field gradients, 2 runs (19 atoms): 23 s (400 k-points) and 28 s (720 k-points) on 16 vCPUs (AMD EPYC).", "r²SCAN single point (19 atoms, 400 k-points): 25 s on 16 vCPUs (AMD EPYC).", "Together these used 20 vCPU-minutes."]}}